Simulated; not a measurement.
{"formula": "CrAu5", "space_group": "Cm", "property": "electric field gradients and quadrupole couplings", "method": {"name": "r²SCAN", "program": "dft", "known_error": "These runs use the DFT code's usual PAW data, as the ground state did."}, "notes": ["The gradients are for atoms at rest. Vzz is the tensor's principal value of largest size. A coupling is the size of eQVzz/h, for the isotope's tabulated quadrupole moment Q (Stone, IAEA, INDC(NDS)-0833, 2021). A site's number counts its element's sites in the structure's order.", "Spin–orbit coupling is left out, which can move the gradients at and beside Au. In our tests it moved some heavy elements' by next to nothing, and Bi's in Bi₂Se₃ by over half.", "The gradients are those of the magnetic state, whose order, uneven filling of the orbitals or slight distortion can give a site a gradient or an asymmetry that the structure's symmetry forbids. Where it makes a site's atoms differ, the largest is given. An NQR line leaves out the hyperfine field of that order, which would split it.", "The remaining notes are on the crystal's structure and ground state.", "r²SCAN puts the magnetic metals Cr, Fe and Co too low in energy beside many of their compounds, so one that has been made can seem unstable, most of all where that element is among its competing phases.", "r²SCAN can give a metal moments that are too large, or that the real one lacks, and can choose the wrong order."], "caution": "Some of these results are doubtful; see the notes after them.", "values": {"sites": {"Cr": {"Vzz_1e21_V_per_m2": 1.35, "asymmetry": 0.36, "isotope": "53Cr", "quadrupole_coupling_size_MHz": 4.9, "highest_NQR_line_MHz": 2.5}, "Au1": {"Vzz_1e21_V_per_m2": 2.71, "asymmetry": 0.41, "Vzz_axis": "at 88° to its shortest bond (to Au)", "isotope": "197Au", "quadrupole_coupling_size_MHz": 35.9, "highest_NQR_line_MHz": 18.4}, "Au2": {"Vzz_1e21_V_per_m2": 5.77, "asymmetry": 0.1, "Vzz_axis": "at 29° to its shortest bond (to Cr)", "isotope": "197Au", "quadrupole_coupling_size_MHz": 76.3, "highest_NQR_line_MHz": 38.2}, "Au3": {"Vzz_1e21_V_per_m2": 5.52, "asymmetry": 0.57, "Vzz_axis": "at 30° to its shortest bond (to Cr)", "isotope": "197Au", "quadrupole_coupling_size_MHz": 73.1, "highest_NQR_line_MHz": 38.4}, "Au4": {"Vzz_1e21_V_per_m2": 4.01, "asymmetry": 0.65, "Vzz_axis": "at 23° to its shortest bond (to Cr)", "isotope": "197Au", "quadrupole_coupling_size_MHz": 53.0, "highest_NQR_line_MHz": 28.3}, "Au5": {"Vzz_1e21_V_per_m2": 4.69, "asymmetry": 0.65, "Vzz_axis": "at 76° to its shortest bond (to Au)", "isotope": "197Au", "quadrupole_coupling_size_MHz": 62.0, "highest_NQR_line_MHz": 33.1}}}, "structure": {"cell": {"a": 10.825, "b": 2.909, "c": 6.874, "beta": 106.95}, "sites": [["Cr", "2a", 0, 0, 0], ["Au", "2a", 0.049, 0, 0.605], ["Au", "2a", 0.3361, 0, 0.6766], ["Au", "2a", 0.3867, 0, 0.2612], ["Au", "2a", 0.6634, 0, 0.3279], ["Au", "2a", 0.7133, 0, 0.9374]], "relaxed_in": "r²SCAN", "starting_structure": "a calculated one from the Alexandria database"}, "ground_state": {"method": "r²SCAN", "program": "dft", "energy_above_hull_meV_per_atom": 42, "magnetic_order": "antiferromagnetic"}, "notes_on_the_results": {"notes": ["At Au1, a coarser mesh of k-points changes the gradient by 5%.", "At Au4, a coarser mesh of k-points changes the gradient by 6%.", "By Löwdin's projections in the DFT code, Au2's d orbitals hold 9.76 electrons, and dxy + dx²−y² − (dxz + dyz)/2 − dz² is +0.01, with z along the axis of Vzz; Au3's d orbitals hold 9.76 electrons, and dxy + dx²−y² − (dxz + dyz)/2 − dz² is +0.01, with z along the axis of Vzz; Au5's d orbitals hold 9.75 electrons, and dxy + dx²−y² − (dxz + dyz)/2 − dz² is +0.01, with z along the axis of Vzz. These counts move charge from anions to cations, so they compare only between sites with like neighbours, and to about 0.03 electron. A positive imbalance makes Vzz more positive, but uneven p orbitals, which aren't counted, often outweigh it.", "The gradient at Au1, Au2, Au3, Au4 and Au5 is less sure than the known error says. Those of linear gold(I) were 11 to 38% too small, and those of square-planar gold(III) up to 1.9 mm/s off, most of all where the measured one is near zero.", "At Cr, a coarser mesh of k-points may change the gradient by up to a quarter, or by 0.04 × 10²¹ V/m² where it is small.", "The remaining notes are on the crystal's structure and ground state.", "Started from a learned potential's guess instead, DFT relaxes the crystal into another form, with space group C2/m and 17.19 Å³ per atom, which is 32 meV per atom lower, and which the energy above the hull doesn't count.", "In its magnetic order, a distortion strains the crystal by up to 0.2% and shifts atoms by up to 0.01 Å, which is averaged out in the structure that is given."]}, "run_times": {"this_property": ["r²SCAN single point with electric field gradients (12 atoms, 1,053 k-points, spin-polarised): 3.3 min on 16 vCPUs (Intel Xeon).", "r²SCAN single point with electric field gradients on a coarser k-mesh as a check (12 atoms, 486 k-points, spin-polarised): 2.9 min on 16 vCPUs (Intel Xeon).", "r²SCAN single point (12 atoms, 486 k-points, spin-polarised): 1.8 min on 16 vCPUs (AMD EPYC).", "Together these used 2.1 vCPU-hours."]}}